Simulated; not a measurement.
{"formula": "Pd4CuZn5", "space_group": "P4/mmm", "property": "optical response and colour of a metal", "method": {"name": "r²SCAN", "program": "dft", "known_error": "In our tests on 21 metals, its reflectance near 633 nm missed the measured one by 4 percentage points in the median, but by 19 to 28 in copper, TiN and AuAl₂, and in an earlier test by 38 in VN."}, "notes": ["The spectrum is that of independent particles, without local fields or spin–orbit coupling. The free electrons' damping isn't calculated, but taken as 0.1 eV. The transitions between bands are smeared by 0.1 eV, and their lifetimes, which would smooth peaks and dips, are left out.", "A reflectance is a flat surface's at normal incidence, and the colour is that of its mirror reflection in daylight. They and ε are means over polarisations. The film is free-standing and has that mean ε, and the sunlight is AM1.5G. The sphere is far smaller than the wavelength, and a value for a range is a mean over photon energy.", "The lowest plasmon is taken as the first energy at which ε₁ rises through zero with an ε₂ under 2, or under 5 if that zero is sharp. The strongest peak of energy loss can lie far higher. Over 8 eV ε₁ often grazes zero, so the plasmon can be many eV wide, and another zero could have counted. Its energy hasn't been tested against measurement."], "values": {"unscreened_plasma_energy_of_free_electrons_eV": 6.96, "least_unscreened_plasma_energy_over_polarisations_eV": 6.59, "polarisation_of_plasmon_and_onset": "along c", "lowest_plasmon_eV": 11.8, "interband_onset_eV": null, "reflectance_percent": {"450 nm": 49, "550 nm": 61, "633 nm": 70, "650 nm": 72}, "permittivity_at_633_nm": {"ε1": -10, "ε2": 8.6}, "interband_ε2": {"0.5 eV": 66, "0.75 eV": 34, "1 eV": 22, "1.25 eV": 15, "1.5 eV": 11, "2 eV": 7.9, "3 eV": 7.5, "5 eV": 7.8}, "plasmonic_quality_−ε1/ε2_at_633_nm": 1.2, "colour_CIELAB": {"L*": 83, "a*": 3, "b*": 11, "C*": 12}, "sunlight_absorbed_by_an_opaque_piece_percent": 28, "daylight_through_a_10_nm_film_percent": 42, "width_of_hyperbolic_range_eV": 0.0, "absorption_of_a_small_sphere_in_water_um2_per_um3": {"400 to 700 nm": 28, "700 to 1350 nm": 3.5}, "mean_interband_ε2_from_800_to_2500_nm": 27}, "structure": {"cell": {"a": 2.91, "c": 16.104}, "sites": [["Pd", "2g", 0, 0, 0.1935], ["Pd", "2g", 0, 0, 0.3974], ["Cu", "1a", 0, 0, 0], ["Zn", "1d", 0.5, 0.5, 0.5], ["Zn", "2h", 0.5, 0.5, 0.0913], ["Zn", "2h", 0.5, 0.5, 0.2949]], "relaxed_in": "r²SCAN", "starting_structure": "a calculated one from the Alexandria database"}, "ground_state": {"method": "r²SCAN", "program": "dft", "energy_above_hull_meV_per_atom": 10, "magnetic_order": "none"}, "notes_on_the_results": {"notes": ["The free electrons' plasma energy is 6.96 eV (6.6 across c and 7.7 along c). The plasmon is given for light polarised along c, where the crystal conducts best. That polarisation's ε₁ first rises through zero at 3.85 eV, but with an ε₂ of 6.1 that is too damped to count as a plasmon. The lowest zero that is sharp, or has little loss, is the plasmon at 11.80 eV.", "Up to 8 eV, the mean ε₂ of the transitions between bands has a local peak of 8.0 at 4.9 eV. For light polarised along c, the ε₂ of the transitions between bands is already over 1 at 0.3 eV, the lowest energy that is looked at, so no onset is given. A clear window, in which it stays under 1 just above the plasmon, is looked for only where the plasmon lies under 5 eV.", "At 633 nm, by axis, ε is −8.0 + 10i across c and −15 + 5.6i along c. Depending on the polarisation, it reflects 63% across c and 85% along c, a contrast of 22 points.", "The absorption of a small sphere of it in water has no strong, clear peak between 0.5 and 5 eV, but rises to 62 μm² per μm³ by 5 eV. The sphere's plasmon needs ε₁ near −3.5 and a small ε₂.", "From 4.55 eV to 5.00 eV, ε₁ is negative for one polarisation and positive for another, and that is the widest of several such stretches. But to count as hyperbolic it has to be larger in size than ε₂ in both, and no such range is 0.05 eV wide. Within that stretch it comes nearest at 4.83 eV, where ε is 1.9 + 7.7i across c and −2.0 + 7.9i along c."]}, "run_times": {"this_property": ["r²SCAN single point with independent-particle optics (10 atoms, 484 k-points, 242-point k-mesh for the optics, 141 bands, k·p interpolation between the k-points): 1.8 min on 4 vCPUs (AMD EPYC)."]}}